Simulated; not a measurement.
{"formula": "ScAg2Si2", "space_group": "I4/mmm", "property": "plasma frequency and Fermi velocity", "method": {"name": "r²SCAN", "program": "The DFT code and BoltzTraP2 26.3.1", "known_error": "In our tests on 28 metals, its plasma frequencies missed the measured ones by 13% in the median and were mostly too high, most of all in the magnets Fe and FeSn, at 1.7 and 2.6 times the measured."}, "notes": ["BoltzTraP2 interpolated the bands from 210 irreducible k-points. The sums over the Fermi surface are at 300 K, without spin–orbit coupling. The plasma frequency is Drude's, unscreened. All electrons are taken to have one mean free path λ, which isn't calculated. Correlations that make electrons heavier are left out."], "structure": {"cell": {"a": 4.003, "c": 10.865}, "sites": [["Sc", "2a", 0, 0, 0], ["Ag", "4d", 0, 0.5, 0.25], ["Si", "4e", 0, 0, 0.3971]], "relaxed_in": "r²SCAN", "starting_structure": "a calculated one from the Open Quantum Materials Database"}, "values": {"plasma_frequency_eV": 4.15, "rms_fermi_velocity_1e5_m_per_s": 6.97, "resistivity_times_mean_free_path_1e-16_ohm_m2": 20.7, "lowest_plasma_frequency_eV": 4.05, "highest_plasma_frequency_eV": 4.21, "resistivity_times_mean_free_path_along_best_axis_1e-16_ohm_m2": 19.0, "resistivity_times_mean_free_path_along_worst_axis_1e-16_ohm_m2": 21.7}, "ground_state": {"method": "r²SCAN", "program": "dft", "energy_above_hull_meV_per_atom": 100, "magnetic_order": "none"}, "notes_on_the_results": {"notes": ["The plasma frequency is 4.21 eV in the ab plane and 4.05 along c, with a root mean square of 4.15. On their own k-mesh, these sums have 0.24 states per eV and atom at the Fermi level.", "The resistivity times λ is 21.7 × 10⁻¹⁶ Ω m² in the ab plane and 19.0 along c, with a harmonic mean of 20.7."]}, "run_times": {"this_property": ["r²SCAN single point with band energies, 3 runs (5 atoms, 512 k-points): from 11 s (bands at 89 k-points) to 17 s (bands at 320 k-points) on 4 vCPUs (Intel Xeon), summing to 42 s.", "BoltzTraP2, band interpolation and Boltzmann transport, 2 runs (5 atoms, 3 bands): 7 s (89 irreducible k-points) and 7 s (210 irreducible k-points) on 4 vCPUs (AMD EPYC).", "Together these used 3.7 vCPU-minutes."]}}